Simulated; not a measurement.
{"formula": "ScPdPt6", "space_group": "P4/mmm", "property": "plasma frequency and Fermi velocity", "method": {"name": "r²SCAN", "program": "The DFT code and BoltzTraP2 26.3.1", "known_error": "In our tests on 28 metals, its plasma frequencies missed the measured ones by 13% in the median and were mostly too high, most of all in the magnets Fe and FeSn, at 1.7 and 2.6 times the measured."}, "notes": ["BoltzTraP2 interpolated the bands from 2556 irreducible k-points. The sums over the Fermi surface are at 300 K, without spin–orbit coupling. The plasma frequency is Drude's, unscreened. All electrons are taken to have one mean free path λ, which isn't calculated. Correlations that make electrons heavier are left out."], "structure": {"cell": {"a": 3.932, "c": 8.009}, "sites": [["Sc", "1a", 0, 0, 0], ["Pd", "1b", 0, 0, 0.5], ["Pt", "1c", 0.5, 0.5, 0], ["Pt", "1d", 0.5, 0.5, 0.5], ["Pt", "4i", 0, 0.5, 0.2493]], "relaxed_in": "r²SCAN", "starting_structure": "a calculated one from the Alexandria database"}, "values": {"plasma_frequency_eV": 5.15, "rms_fermi_velocity_1e5_m_per_s": 3.89, "resistivity_times_mean_free_path_1e-16_ohm_m2": 7.96, "lowest_plasma_frequency_eV": 4.39, "highest_plasma_frequency_eV": 5.49, "resistivity_times_mean_free_path_along_best_axis_1e-16_ohm_m2": 7.28, "resistivity_times_mean_free_path_along_worst_axis_1e-16_ohm_m2": 9.77}, "ground_state": {"method": "r²SCAN", "program": "dft", "energy_above_hull_meV_per_atom": 5, "magnetic_order": "none"}, "notes_on_the_results": {"notes": ["The plasma frequency is 5.49 eV in the ab plane and 4.39 along c, with a root mean square of 5.15. On their own k-mesh, these sums have 1.04 states per eV and atom at the Fermi level.", "The resistivity times λ is 7.28 × 10⁻¹⁶ Ω m² in the ab plane and 9.77 along c, with a harmonic mean of 7.96."]}, "run_times": {"this_property": ["r²SCAN single point with band energies, 2 runs (8 atoms, 384 k-points): 15 s (bands at 72 k-points) and 21 s (bands at 165 k-points) on 4 vCPUs (AMD EPYC).", "r²SCAN single point with band energies, 9 runs (8 atoms, 384 k-points): from 11 s (bands at 400 k-points) to 17 s (bands at 1,014 k-points) on 16 vCPUs (AMD EPYC), summing to 2.0 min.", "BoltzTraP2, band interpolation and Boltzmann transport, 5 runs (8 atoms, 8 bands): from 7 s (72 irreducible k-points) to 80 s (2,556 irreducible k-points) on 4 vCPUs (AMD EPYC), summing to 2.0 min.", "Together these used 43 vCPU-minutes."]}}